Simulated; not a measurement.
{"formula": "PtSe2", "space_group": "Cmcm", "property": "orbital make-up of the electronic states", "method": {"name": "r²SCAN, with Löwdin's projections of the states", "program": "our DFT code", "known_error": "In our tests on 61 crystals, our DFT code and VASP agreed within 0.05 eV on a centre and 1 point on a share nine times in ten, but another choice of orbitals often changes a share by 10 to 60% of itself, and typically moves a centre by 0.1 eV, or by 0.3 for an early metal's d and 0.7 for a metal's p."}, "notes": ["Our DFT code projects the states on free atoms' orbitals, made orthogonal by Löwdin's method, and our own script averages over energy, so counts and shares are approximate.", "A shell's centre is the mean energy of the middle 80% of its filled states, over all its element's atoms, and its marks are the means around their 10% and 90% points. Its count includes its share of the bonds, so a formally empty shell has one too.", "Energies are from the Fermi level, and states are counted down to −12 eV, or −17 for Se 4p. A shell may have gaps between its marks, so its centre is a mean and needn't be a level. Weight in a distant band can pull a mark far out, and the centre too.", "Densities of states are of both spins, and are converged to about 5%, except beside narrow peaks and in dips. Those at the Fermi level are averaged over about 0.1 eV, so beside a steep edge they take in its tail.", "The rest of the states lies in shells that aren't named, such as most elements' outer s, or in no orbital, as between the atoms. Most metals' empty p shells aren't projected on, so their neighbours' counts and shares take in part of that weight.", "These states are calculated without spin–orbit coupling, which would split Pt 5d and Se 4p."], "values": {"filled_shells": {"Pt 5d": {"electrons_per_atom": 8.6, "centre_eV": -3.87, "lower_mark_eV": -6.0, "upper_mark_eV": -1.9}, "Se 4p": {"electrons_per_atom": 4.2, "centre_eV": -4.07, "lower_mark_eV": -6.7, "upper_mark_eV": -1.2}}, "states_at_the_fermi_level_per_eV_per_atom": 0.3, "mean_states_per_eV_per_atom_in_ranges_from_the_fermi_level": {"−1.5 to 0 eV": 0.39, "−0.3 to 0 eV": 0.31, "0 to 0.3 eV": 0.3, "0 to 1.5 eV": 0.44}, "shares_at_the_fermi_level_percent": {"Se 4p": 63, "Pt 5d": 27, "the rest": 10}, "states_at_the_fermi_level_per_eV_per_atom_of_its_element": {"Pt 5d": 0.24, "Se 4p": 0.28}}, "structure": {"cell": {"a": 3.706, "b": 12.233, "c": 5.359}, "sites": [["Pt", "4c", 0, 0.1652, 0.25], ["Se", "4c", 0, 0.5287, 0.25], ["Se", "4c", 0, 0.8019, 0.25]], "relaxed_in": "r²SCAN", "starting_structure": "a calculated one from the Alexandria database"}, "ground_state": {"method": "r²SCAN", "program": "our DFT code", "energy_above_hull_meV_per_atom": 113, "magnetic_order": "none"}, "notes_on_the_results": {"notes": ["Within 1.5 eV of the Fermi level the density of states, per eV and atom and averaged over about 0.1 eV, is highest (0.73) at +1.40 eV. Within 1.5 eV of the Fermi level it is lowest (0.26) at +0.30 eV.", "The remaining notes are on the crystal's structure and ground state.", "The crystal lies 113 meV per atom above another structure of this formula, a measured one (COD 1539198) in space group P-3m1."]}, "run_times": {"this_property": ["Our DFT code, r²SCAN single point with density of states (6 atoms, 700 k-points, 4,332-point k-mesh for the density of states): 22 s on 16 vCPUs (AMD EPYC)."]}}